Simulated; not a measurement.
{"formula": "SrO", "space_group": "Fm-3m", "property": "relaxed structure and ground state", "method": {"name": "LDA", "program": "dft", "in_general": "The crystal is relaxed with density functional theory in a plane-wave PAW code, using LDA, the local density approximation, with spin. DFT starts from a learned potential's guess (PET-MAD or PET-OMat) where that lies near the starting structure, and from the starting structure too where the guess goes far. A few collinear magnetic orders are tried wherever a moment survives, and the relaxation keeps the starting symmetry unless such an order lowers it. All this is at 0 K, for perfectly ordered crystals, without zero-point energy, spin–orbit coupling, a Hubbard U or long-range dispersion forces.", "caveats": ["Its PAW files were made for PBE, and in tests two programs' LDA formation energies typically differed by 0.01 eV per atom, and by 0.02 in oxides."]}, "structure": {"cell": {"a": 5.065}, "sites": [["Sr", "4a", 0, 0, 0], ["O", "4b", 0.5, 0.5, 0.5]], "relaxed_in": "LDA", "starting_structure": "a measured one from the Crystallography Open Database", "before_relaxation": {"space_group": "Fm-3m", "cell": {"a": 5.143}, "sites": [["Sr", "4a", 0, 0, 0], ["O", "4b", 0.5, 0.5, 0.5]]}}, "values": {"volume_Å3_per_atom": 16.24, "density_g_per_cm3": 5.3, "formation_energy_eV_per_atom": -3.079, "band_gap_eV": 3.12, "least_direct_gap_eV": 3.16, "magnetic_order": "none"}, "measured": ["Measured at 298 K: a = 5.161 Å (Verbraeken et al., Journal of Materials Chemistry, 2009; COD 7200689). The relaxed volume is 5.5% smaller.", "The calculation began from the structure of COD 7102430 (Hayward, Chemical Communications, 2004, doi:10.1039/b312792c)."], "notes_on_the_results": {"notes": ["Relaxed SrO: space group Fm-3m, 2 atoms in the primitive cell, 16.24 Å³ per atom, 5.30 g/cm³", "Neighbours: Sr has 6 O at 2.53 Å [SrO₆ octahedron]. O has 6 Sr at 2.53 Å. The shortest Sr–Sr distance is 3.58 Å.", "Formation energy: −3.079 eV per atom, from fcc Sr (space group Fm-3m) and O₂ molecules.", "Magnetism: no moments survive from a start with parallel spins.", "Band gap (LDA): 3.12 eV, indirect, from Γ to X. The least direct gap is 3.16 eV, at X."]}, "run_times": {"this_calculation": ["LDA single point, 2 runs (2 atoms): 1 s (7×7×7 k-mesh, spin-polarised) and 1 s (11×11×11 k-mesh) on 4 vCPUs (Intel Xeon).", "LDA relaxation (2 atoms, 7×7×7 k-mesh, 4 steps): 2 s on 4 vCPUs (Intel Xeon).", "LDA single point with band energies, 2 runs (2 atoms, 7×7×7 k-mesh): 1 s (bands at 73 k-points) and 1 s (bands at 5 k-points) on 4 vCPUs (Intel Xeon).", "Together these used 24 vCPU-seconds."]}}